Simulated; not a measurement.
{"material": "amorphous Y₀.₆Al₀.₄O₁.₅ on SiGe", "family": "amorphous insulators on silicon, germanium and other cubic channels", "design": {"channel": "SiGe", "host": "Y", "guest": "Al", "share": 0.4, "nitrogen": 0}, "what": "one periodic stack of amorphous Y₀.₆Al₀.₄O₁.₅ and SiGe(001), with two interfaces", "formula": "Al20Y30Ge44O91Si44", "method": "A stack is periodic, with two abrupt interfaces on SiGe(001), and has no native oxide, interlayer, hydrogen or fixed charge. The insulator has just enough extra anions to take the electrons of the faces' cut bonds. The channel is an unstrained, ordered cell of eight atoms, and not a random alloy. The insulator was melted and quenched between the faces by the learned potential PET-MAD, with every mass set to 25 u, under restraints that keep the channel whole, its back bonds free of anions, the anions apart and the film unpolarised. Then r²SCAN relaxed it for up to about eight steps at one k-point, with the channel's inner planes held, and lined up the two sides by the potentials at their atoms. The insulator's edges are medians over 6 cells of the glass alone, which PET-MAD quenched and r²SCAN relaxed. They are from PBE0 with 1/ε∞ of exact exchange, in one snapshot of PET-MAD's zero-point and 300 K vibrations. The channel's edges are HSE06's at r²SCAN's lattice, with the valence edge raised as spin–orbit coupling raises r²SCAN's. The code is our DFT code, but for the channel's lattice and spin–orbit shift and the glass's ε∞, which are VASP's.", "check_against_measurements": {"summary": "This method failed its check, against internal photoemission from one group on 12 channels and photoemission from seven groups on silicon. Between channels, a change in the insulator's conduction edge over the channel's valence edge was 0.68 eV off (root mean square), where 0.5 was allowed and predicting no change gives 0.70. A change of insulator was 0.69 eV off for electrons, against 0.64, and 0.87 for holes, against 0.92. Without silica, both were about twice as far off as predicting no change. Against internal photoemission, the conduction edges of insulators other than silica lay 0.5 eV too low on silicon, on average, and 0.5 eV too high on germanium. Barriers for holes were 0.7 eV too high on average, and Al₂O₃'s and HfO₂'s on silicon 0.9 to 2.3 eV too high. Nine of the alloy channels weren't compared, SiGe among them. The channel's gap, which the barrier for electrons subtracts, is unchecked, as are the density, the permittivity and the bonds.", "properties": {}}, "caveats": ["The potential feels no long-range field, and it sets where the ions near the interface end up, and so the interface's dipole. Melting eight pairs again in r²SCAN moved their mean barriers by up to 0.7 eV, and the standard errors leave that out.", "A stack has a gap if r²SCAN gives it over 0.3 eV at its one k-point. The others are averaged in, and the mean is unsound if they are the majority.", "By our own rule, a cell is partly crystallised if its cations' strongest Bragg peak is over half a perfect crystal's. Glassy ones have 0.15 to 0.4 of it, and some lie between.", "The hybrid's gaps of these glasses can miss those of real films by about 2 eV either way. Silica's is 9.9 eV against a measured 8.9 (Afanas'ev and Stesmans, 2000)."], "this_stack": {"electron_barrier_ev": 1.928, "hole_barrier_ev": 3.396, "r2scan_gap_at_one_k_point_ev": 0.661}, "mean_of_all_stacks": {"electron_barrier_ev": 2.081, "hole_barrier_ev": 3.243, "percent_with_a_gap": 100.0}, "partly_crystallised": false, "strongest_bragg_peak_of_the_cations": 0.369, "mean_atom_of_the_channel_faces": {"bonds_to_insulator_anions": 2.125, "bonds_to_insulator_cations": 0.0, "bonds_along_the_face": 0.0, "share_with_under_four_bonds": 0.0}, "largest_force_left_ev_angstrom": 0.226, "quench_ps": 14.4, "structure_from_learned_potential": {"lattice_angstrom": [[11.106, 0.0, 0.0], [0.0, 11.106, 0.0], [0.0, 0.0, 31.786]], "sites_fractional": [["Si", 0.0664, 0.013, 0.459], ["Ge", 0.2575, 0.241, 0.4331], ["Si", 0.9691, 0.4937, 0.4632], ["Ge", 0.2668, 0.7525, 0.4307], ["Si", 0.4789, 0.9604, 0.4439], ["Ge", 0.7804, 0.2713, 0.4373], ["Si", 0.5297, 0.5292, 0.4399], ["Ge", 0.7307, 0.7345, 0.4263], ["Si", 0.1143, 0.3799, 0.3967], ["Ge", 0.3911, 0.1099, 0.3952], ["Si", 0.1186, 0.8854, 0.3973], ["Ge", 0.3888, 0.6167, 0.3904], ["Si", 0.6272, 0.3801, 0.397], ["Ge", 0.902, 0.1163, 0.3963], ["Si", 0.6118, 0.8798, 0.3906], ["Ge", 0.8951, 0.6102, 0.3979], ["Si", 0.0068, 0.2519, 0.3497], ["Ge", 0.2477, 0.0004, 0.3506], ["Si", 0.0046, 0.751, 0.3525], ["Ge", 0.2442, 0.4948, 0.3505], ["Si", 0.5069, 0.2495, 0.3522], ["Ge", 0.7508, 0.009, 0.3513], ["Si", 0.5025, 0.7493, 0.3473], ["Ge", 0.7519, 0.5014, 0.3511], ["Si", 0.1223, 0.125, 0.3057], ["Ge", 0.3778, 0.375, 0.3057], ["Si", 0.1223, 0.625, 0.3057], ["Ge", 0.3778, 0.875, 0.3057], ["Si", 0.6223, 0.125, 0.3057], ["Ge", 0.8778, 0.375, 0.3057], ["Si", 0.6223, 0.625, 0.3057], ["Ge", 0.8778, 0.875, 0.3057], ["Si", 0.0027, 0.0, 0.2621], ["Ge", 0.2472, 0.25, 0.2621], ["Si", 0.0027, 0.5, 0.2621], ["Ge", 0.2472, 0.75, 0.2621], ["Si", 0.5027, 0.0, 0.2621], ["Ge", 0.7472, 0.25, 0.2621], ["Si", 0.5027, 0.5, 0.2621], ["Ge", 0.7472, 0.75, 0.2621], ["Si", 0.1223, 0.375, 0.2184], ["Ge", 0.3778, 0.125, 0.2184], ["Si", 0.1223, 0.875, 0.2184], ["Ge", 0.3778, 0.625, 0.2184], ["Si", 0.6223, 0.375, 0.2184], ["Ge", 0.8778, 0.125, 0.2184], ["Si", 0.6223, 0.875, 0.2184], ["Ge", 0.8778, 0.625, 0.2184], ["Si", 0.0027, 0.25, 0.1747], ["Ge", 0.2472, 0.0, 0.1747], ["Si", 0.0027, 0.75, 0.1747], ["Ge", 0.2472, 0.5, 0.1747], ["Si", 0.5027, 0.25, 0.1747], ["Ge", 0.7472, 0.0, 0.1747], ["Si", 0.5027, 0.75, 0.1747], ["Ge", 0.7472, 0.5, 0.1747], ["Si", 0.1223, 0.125, 0.131], ["Ge", 0.3778, 0.375, 0.131], ["Si", 0.1223, 0.625, 0.131], ["Ge", 0.3778, 0.875, 0.131], ["Si", 0.6223, 0.125, 0.131], ["Ge", 0.8778, 0.375, 0.131], ["Si", 0.6223, 0.625, 0.131], ["Ge", 0.8778, 0.875, 0.131], ["Si", 0.0046, 0.0011, 0.0884], ["Ge", 0.2461, 0.2513, 0.0867], ["Si", 0.9946, 0.5088, 0.0872], ["Ge", 0.2564, 0.7408, 0.0858], ["Si", 0.4995, 0.006, 0.0892], ["Ge", 0.7508, 0.2476, 0.0894], ["Si", 0.5025, 0.5022, 0.0854], ["Ge", 0.7469, 0.7479, 0.0861], ["Si", 0.118, 0.3832, 0.0472], ["Ge", 0.3832, 0.1313, 0.0436], ["Si", 0.1276, 0.8754, 0.0476], ["Ge", 0.3922, 0.6255, 0.0352], ["Si", 0.6236, 0.3678, 0.0466], ["Ge", 0.8865, 0.1316, 0.0463], ["Si", 0.6223, 0.8845, 0.0479], ["Ge", 0.8718, 0.6285, 0.0375], ["Si", 0.9882, 0.2756, 0.0039], ["Ge", 0.2735, 0.98, 0.0047], ["Si", 0.0236, 0.7491, 0.0019], ["Ge", 0.2235, 0.5101, 0.9973], ["Si", 0.5299, 0.2309, 0.0017], ["Ge", 0.7403, 0.0214, 0.0057], ["Si", 0.4994, 0.7936, 0.998], ["Ge", 0.7563, 0.4607, 0.9954], ["O", 0.378, 0.8679, 0.9846], ["O", 0.8713, 0.2468, 0.7288], ["Al", 0.3711, 0.618, 0.6181], ["O", 0.4923, 0.3876, 0.875], ["O", 0.6298, 0.5191, 0.7167], ["O", 0.0669, 0.2477, 0.7789], ["O", 0.7815, 0.8172, 0.472], ["O", 0.3462, 0.6099, 0.5547], ["Al", 0.4493, 0.3632, 0.7716], ["O", 0.9435, 0.8509, 0.6265], ["O", 0.6745, 0.9998, 0.5601], ["Y", 0.4436, 0.0798, 0.7373], ["O", 0.7484, 0.4737, 0.852], ["Y", 0.2808, 0.132, 0.5773], ["O", 0.7063, 0.2068, 0.4832], ["Al", 0.5016, 0.9786, 0.5505], ["Y", 0.4881, 0.8176, 0.8922], ["O", 0.0978, 0.8942, 0.766], ["Al", 0.7402, 0.548, 0.8999], ["O", 0.9054, 0.0281, 0.7929], ["O", 0.0919, 0.7072, 0.8537], ["O", 0.5968, 0.3554, 0.7919], ["O", 0.4647, 0.2948, 0.7215], ["Y", 0.7645, 0.6377, 0.7397], ["O", 0.6357, 0.4164, 0.554], ["O", 0.607, 0.6848, 0.7903], ["Al", 0.9216, 0.1836, 0.7776], ["Y", 0.5499, 0.6312, 0.5374], ["Y", 0.6565, 0.8714, 0.7981], ["O", 0.211, 0.3785, 0.7262], ["Y", 0.4581, 0.1723, 0.8512], ["O", 0.2156, 0.0265, 0.9561], ["Y", 0.8334, 0.4795, 0.5561], ["Y", 0.1071, 0.3902, 0.6052], ["O", 0.1179, 0.9128, 0.4922], ["O", 0.9187, 0.5971, 0.4981], ["O", 0.991, 0.8053, 0.9562], ["Y", 0.0441, 0.8929, 0.8376], ["O", 0.8715, 0.9381, 0.7097], ["Al", 0.2136, 0.2481, 0.7582], ["Y", 0.0428, 0.2394, 0.5164], ["O", 0.617, 0.0857, 0.7058], ["O", 0.5067, 0.8154, 0.544], ["O", 0.5478, 0.0088, 0.4859], ["O", 0.6339, 0.2003, 0.8898], ["O", 0.4904, 0.3005, 0.9601], ["O", 0.9598, 0.1692, 0.8938], ["O", 0.0809, 0.5474, 0.7844], ["O", 0.1306, 0.8132, 0.5671], ["Y", 0.4737, 0.6587, 0.7302], ["O", 0.0396, 0.4657, 0.8759], ["O", 0.0855, 0.4414, 0.4886], ["O", 0.2412, 0.6661, 0.4772], ["O", 0.2094, 0.3175, 0.5508], ["O", 0.9468, 0.0666, 0.4851], ["O", 0.3557, 0.9145, 0.7025], ["O", 0.7528, 0.6774, 0.551], ["Y", 0.6548, 0.3216, 0.7011], ["O", 0.5812, 0.7878, 0.9562], ["O", 0.9014, 0.9274, 0.8821], ["O", 0.8865, 0.3686, 0.9857], ["O", 0.019, 0.1002, 0.6701], ["Al", 0.7055, 0.9525, 0.6974], ["Y", 0.6182, 0.1178, 0.6197], ["O", 0.8712, 0.3801, 0.4704], ["O", 0.5421, 0.3324, 0.6412], ["O", 0.9514, 0.3341, 0.565], ["O", 0.5261, 0.5808, 0.6049], ["Y", 0.2734, 0.4789, 0.5066], ["O", 0.7091, 0.9497, 0.6437], ["O", 0.1216, 0.6432, 0.989], ["O", 0.6296, 0.1296, 0.9901], ["O", 0.4683, 0.9868, 0.615], ["Y", 0.2454, 0.6307, 0.8069], ["Y", 0.1111, 0.3016, 0.904], ["Y", 0.771, 0.8451, 0.5937], ["Y", 0.0156, 0.4297, 0.7362], ["O", 0.411, 0.9988, 0.8879], ["O", 0.1899, 0.464, 0.9451], ["Al", 0.8946, 0.5021, 0.6499], ["Y", 0.7746, 0.8147, 0.9167], ["O", 0.8406, 0.4752, 0.7769], ["Y", 0.9422, 0.5726, 0.8295], ["O", 0.6515, 0.8269, 0.7259], ["O", 0.8653, 0.7835, 0.7863], ["O", 0.317, 0.7682, 0.6261], ["O", 0.2239, 0.2575, 0.6406], ["Al", 0.8538, 0.7364, 0.5123], ["O", 0.3876, 0.6836, 0.8553], ["O", 0.6267, 0.6332, 0.4565], ["O", 0.4036, 0.5785, 0.6754], ["O", 0.2365, 0.0194, 0.6357], ["O", 0.9108, 0.5756, 0.6977], ["O", 0.1514, 0.1373, 0.4612], ["O", 0.496, 0.1646, 0.5599], ["Al", 0.3536, 0.9143, 0.6443], ["O", 0.3767, 0.8593, 0.4571], ["O", 0.3461, 0.2996, 0.4759], ["O", 0.293, 0.7366, 0.754], ["Al", 0.271, 0.0492, 0.9037], ["Y", 0.0734, 0.6191, 0.9164], ["O", 0.4785, 0.4894, 0.4868], ["Al", 0.1812, 0.1282, 0.6697], ["O", 0.2331, 0.5287, 0.6253], ["Al", 0.2154, 0.8526, 0.7272], ["O", 0.9798, 0.5613, 0.6077], ["O", 0.4033, 0.5134, 0.7813], ["Y", 0.7957, 0.1067, 0.8672], ["O", 0.5219, 0.029, 0.797], ["Al", 0.9866, 0.9373, 0.6691], ["Al", 0.908, 0.2199, 0.6746], ["O", 0.6943, 0.4439, 0.9399], ["Y", 0.3449, 0.3934, 0.6741], ["O", 0.274, 0.1993, 0.8866], ["Al", 0.5806, 0.332, 0.9156], ["O", 0.0616, 0.2103, 0.9672], ["O", 0.1106, 0.8446, 0.6849], ["O", 0.8718, 0.6333, 0.9066], ["O", 0.82, 0.2416, 0.8153], ["O", 0.7569, 0.4766, 0.6255], ["Y", 0.0095, 0.0178, 0.935], ["O", 0.8065, 0.98, 0.9575], ["O", 0.9763, 0.3635, 0.6632], ["Y", 0.5328, 0.5527, 0.8389], ["O", 0.0898, 0.0822, 0.558], ["Y", 0.2962, 0.8017, 0.5289], ["Y", 0.7556, 0.0107, 0.4973], ["Y", 0.5358, 0.2816, 0.5092], ["Al", 0.052, 0.933, 0.5434], ["O", 0.7679, 0.2153, 0.6518], ["O", 0.6586, 0.9001, 0.8673], ["Al", 0.7458, 0.3781, 0.8077], ["O", 0.6329, 0.659, 0.89], ["O", 0.8999, 0.8719, 0.5387], ["O", 0.2403, 0.1301, 0.7216], ["O", 0.3485, 0.2472, 0.7912], ["Y", 0.1098, 0.7216, 0.6246], ["Al", 0.938, 0.9032, 0.7586], ["O", 0.1464, 0.9752, 0.8831], ["O", 0.3432, 0.9875, 0.5402], ["Al", 0.6072, 0.4462, 0.6095]]}, "structure_after_r2scan": {"lattice_angstrom": [[11.106, 0.0, 0.0], [0.0, 11.106, 0.0], [0.0, 0.0, 31.786]], "sites_fractional": [["Si", 0.0552, 0.0193, 0.4549], ["Ge", 0.2494, 0.2465, 0.4305], ["Si", 0.9566, 0.5008, 0.4619], ["Ge", 0.263, 0.7546, 0.4286], ["Si", 0.473, 0.9618, 0.438], ["Ge", 0.7728, 0.2756, 0.4358], ["Si", 0.5236, 0.5321, 0.4378], ["Ge", 0.7252, 0.7381, 0.4249], ["Si", 0.1088, 0.3825, 0.3951], ["Ge", 0.3837, 0.1158, 0.3938], ["Si", 0.1167, 0.8847, 0.3967], ["Ge", 0.3833, 0.6183, 0.3888], ["Si", 0.6222, 0.3813, 0.3957], ["Ge", 0.8967, 0.1212, 0.3964], ["Si", 0.6102, 0.8792, 0.388], ["Ge", 0.89, 0.6163, 0.3983], ["Si", 0.0057, 0.2513, 0.3489], ["Ge", 0.2457, 0.9984, 0.3497], ["Si", 0.0042, 0.7512, 0.3519], ["Ge", 0.2418, 0.4924, 0.3493], ["Si", 0.5046, 0.2496, 0.3509], ["Ge", 0.7509, 0.009, 0.3505], ["Si", 0.5002, 0.7479, 0.346], ["Ge", 0.7516, 0.5018, 0.3508], ["Si", 0.1223, 0.125, 0.3057], ["Ge", 0.3778, 0.375, 0.3057], ["Si", 0.1223, 0.625, 0.3057], ["Ge", 0.3778, 0.875, 0.3057], ["Si", 0.6223, 0.125, 0.3057], ["Ge", 0.8778, 0.375, 0.3057], ["Si", 0.6223, 0.625, 0.3057], ["Ge", 0.8778, 0.875, 0.3057], ["Si", 0.0027, 0.0, 0.2621], ["Ge", 0.2472, 0.25, 0.2621], ["Si", 0.0027, 0.5, 0.2621], ["Ge", 0.2472, 0.75, 0.2621], ["Si", 0.5027, 0.0, 0.2621], ["Ge", 0.7472, 0.25, 0.2621], ["Si", 0.5027, 0.5, 0.2621], ["Ge", 0.7472, 0.75, 0.2621], ["Si", 0.1223, 0.375, 0.2184], ["Ge", 0.3778, 0.125, 0.2184], ["Si", 0.1223, 0.875, 0.2184], ["Ge", 0.3778, 0.625, 0.2184], ["Si", 0.6223, 0.375, 0.2184], ["Ge", 0.8778, 0.125, 0.2184], ["Si", 0.6223, 0.875, 0.2184], ["Ge", 0.8778, 0.625, 0.2184], ["Si", 0.0027, 0.25, 0.1747], ["Ge", 0.2472, 0.0, 0.1747], ["Si", 0.0027, 0.75, 0.1747], ["Ge", 0.2472, 0.5, 0.1747], ["Si", 0.5027, 0.25, 0.1747], ["Ge", 0.7472, 0.0, 0.1747], ["Si", 0.5027, 0.75, 0.1747], ["Ge", 0.7472, 0.5, 0.1747], ["Si", 0.1223, 0.125, 0.131], ["Ge", 0.3778, 0.375, 0.131], ["Si", 0.1223, 0.625, 0.131], ["Ge", 0.3778, 0.875, 0.131], ["Si", 0.6223, 0.125, 0.131], ["Ge", 0.8778, 0.375, 0.131], ["Si", 0.6223, 0.625, 0.131], ["Ge", 0.8778, 0.875, 0.131], ["Si", 0.0027, 0.0015, 0.0882], ["Ge", 0.2451, 0.2512, 0.0866], ["Si", 0.9938, 0.5072, 0.0865], ["Ge", 0.2542, 0.7408, 0.0853], ["Si", 0.4973, 0.0067, 0.0889], ["Ge", 0.7491, 0.2485, 0.0892], ["Si", 0.5005, 0.5029, 0.0849], ["Ge", 0.7451, 0.7487, 0.0859], ["Si", 0.1133, 0.3784, 0.046], ["Ge", 0.376, 0.127, 0.0421], ["Si", 0.1219, 0.8728, 0.0467], ["Ge", 0.3863, 0.623, 0.0336], ["Si", 0.6179, 0.3649, 0.046], ["Ge", 0.8806, 0.128, 0.0455], ["Si", 0.6174, 0.8828, 0.0473], ["Ge", 0.8664, 0.6257, 0.0366], ["Si", 0.9818, 0.2711, 0.003], ["Ge", 0.2663, 0.9741, 0.0028], ["Si", 0.0166, 0.7462, 0.0009], ["Ge", 0.2136, 0.5081, 0.9962], ["Si", 0.5233, 0.2279, 0.0011], ["Ge", 0.7318, 0.0202, 0.0047], ["Si", 0.4923, 0.7914, 0.9981], ["Ge", 0.7524, 0.4524, 0.9946], ["O", 0.3738, 0.8662, 0.981], ["O", 0.8469, 0.2478, 0.7275], ["Al", 0.3564, 0.6232, 0.6186], ["O", 0.4767, 0.383, 0.8745], ["O", 0.6091, 0.516, 0.7157], ["O", 0.0453, 0.2448, 0.7759], ["O", 0.7731, 0.8221, 0.4706], ["O", 0.3357, 0.616, 0.5529], ["Al", 0.4297, 0.3585, 0.7711], ["O", 0.926, 0.8556, 0.6245], ["O", 0.6588, 0.0006, 0.5567], ["Y", 0.4235, 0.0775, 0.7354], ["O", 0.7293, 0.4687, 0.8516], ["Y", 0.2731, 0.127, 0.5798], ["O", 0.6955, 0.2098, 0.4809], ["Al", 0.4967, 0.986, 0.5361], ["Y", 0.4699, 0.8102, 0.894], ["O", 0.0721, 0.8894, 0.7654], ["Al", 0.7226, 0.5427, 0.8996], ["O", 0.8822, 0.0269, 0.7907], ["O", 0.0722, 0.702, 0.8527], ["O", 0.5784, 0.35, 0.7902], ["O", 0.4441, 0.2935, 0.7203], ["Y", 0.7437, 0.6336, 0.7396], ["O", 0.6203, 0.4222, 0.5533], ["O", 0.5857, 0.6795, 0.7898], ["Al", 0.8997, 0.1817, 0.7758], ["Y", 0.5366, 0.6341, 0.5371], ["Y", 0.634, 0.8668, 0.7977], ["O", 0.1906, 0.3784, 0.7248], ["Y", 0.4409, 0.1636, 0.8497], ["O", 0.2031, 0.0165, 0.9543], ["Y", 0.8207, 0.4841, 0.5562], ["Y", 0.0934, 0.391, 0.604], ["O", 0.1051, 0.9183, 0.489], ["O", 0.9076, 0.6022, 0.4981], ["O", 0.9782, 0.8001, 0.9551], ["Y", 0.0236, 0.8869, 0.8365], ["O", 0.8485, 0.9318, 0.7075], ["Al", 0.1937, 0.247, 0.7565], ["Y", 0.0418, 0.2424, 0.5151], ["O", 0.6019, 0.0842, 0.7073], ["O", 0.497, 0.8209, 0.539], ["O", 0.542, 0.0095, 0.4805], ["O", 0.6171, 0.1951, 0.8879], ["O", 0.4781, 0.295, 0.9595], ["O", 0.9462, 0.1655, 0.893], ["O", 0.0604, 0.5427, 0.7841], ["O", 0.1151, 0.8143, 0.5638], ["Y", 0.4536, 0.6571, 0.7308], ["O", 0.0283, 0.4605, 0.8749], ["O", 0.0762, 0.448, 0.4853], ["O", 0.2357, 0.6709, 0.4753], ["O", 0.2019, 0.3217, 0.5501], ["O", 0.9399, 0.0745, 0.4843], ["O", 0.325, 0.9107, 0.7051], ["O", 0.7404, 0.683, 0.5499], ["Y", 0.6341, 0.3166, 0.701], ["O", 0.5756, 0.7821, 0.9565], ["O", 0.8822, 0.925, 0.8805], ["O", 0.8826, 0.3637, 0.9821], ["O", 0.9941, 0.1002, 0.6702], ["Al", 0.6814, 0.948, 0.6962], ["Y", 0.5918, 0.1172, 0.6183], ["O", 0.8579, 0.3883, 0.4678], ["O", 0.5216, 0.3356, 0.6395], ["O", 0.9418, 0.3394, 0.5613], ["O", 0.5111, 0.5857, 0.6047], ["Y", 0.2631, 0.4832, 0.5055], ["O", 0.6744, 0.9431, 0.642], ["O", 0.1174, 0.6443, 0.9865], ["O", 0.625, 0.1305, 0.9874], ["O", 0.4236, 0.0286, 0.6289], ["Y", 0.2253, 0.6218, 0.8077], ["Y", 0.0987, 0.2968, 0.9037], ["Y", 0.7545, 0.8502, 0.592], ["Y", 0.9945, 0.4275, 0.7357], ["O", 0.3938, 0.9903, 0.8852], ["O", 0.1785, 0.4614, 0.9439], ["Al", 0.878, 0.5014, 0.6494], ["Y", 0.7584, 0.8104, 0.9159], ["O", 0.8196, 0.4728, 0.7766], ["Y", 0.9235, 0.5653, 0.8302], ["O", 0.6261, 0.8227, 0.7249], ["O", 0.8388, 0.7826, 0.785], ["O", 0.303, 0.7758, 0.6246], ["O", 0.2058, 0.2548, 0.6393], ["Al", 0.8426, 0.7416, 0.5117], ["O", 0.3692, 0.6788, 0.8558], ["O", 0.6215, 0.6356, 0.4533], ["O", 0.3833, 0.5807, 0.6751], ["O", 0.1936, 0.0096, 0.6353], ["O", 0.8904, 0.5723, 0.6976], ["O", 0.142, 0.1429, 0.4574], ["O", 0.4872, 0.1603, 0.5547], ["Al", 0.321, 0.9205, 0.6482], ["O", 0.3706, 0.8643, 0.4531], ["O", 0.3361, 0.3073, 0.4735], ["O", 0.2693, 0.7292, 0.7549], ["Al", 0.2546, 0.0406, 0.9018], ["Y", 0.0574, 0.6145, 0.9158], ["O", 0.4706, 0.4955, 0.4846], ["Al", 0.1558, 0.1282, 0.6687], ["O", 0.2182, 0.5324, 0.6227], ["Al", 0.1888, 0.8434, 0.7285], ["O", 0.9635, 0.5621, 0.6072], ["O", 0.3837, 0.5081, 0.7814], ["Y", 0.782, 0.1049, 0.8668], ["O", 0.5003, 0.0269, 0.7957], ["Al", 0.9689, 0.9357, 0.6686], ["Al", 0.8843, 0.2199, 0.6735], ["O", 0.6828, 0.4372, 0.9397], ["Y", 0.3271, 0.3935, 0.6733], ["O", 0.2573, 0.1906, 0.8846], ["Al", 0.5654, 0.3259, 0.9148], ["O", 0.0525, 0.2033, 0.966], ["O", 0.0868, 0.8347, 0.685], ["O", 0.8553, 0.628, 0.9043], ["O", 0.8021, 0.2392, 0.8146], ["O", 0.7415, 0.4784, 0.624], ["Y", 0.9954, 0.0128, 0.9343], ["O", 0.7947, 0.9768, 0.9559], ["O", 0.9568, 0.3611, 0.6613], ["Y", 0.5133, 0.5485, 0.8391], ["O", 0.0843, 0.085, 0.556], ["Y", 0.2846, 0.8046, 0.5279], ["Y", 0.7532, 0.0156, 0.4957], ["Y", 0.5272, 0.289, 0.5075], ["Al", 0.0409, 0.9382, 0.5405], ["O", 0.7449, 0.2147, 0.65], ["O", 0.638, 0.8907, 0.8666], ["Al", 0.7259, 0.3742, 0.8072], ["O", 0.6139, 0.652, 0.8897], ["O", 0.8869, 0.8801, 0.5368], ["O", 0.2202, 0.1311, 0.7194], ["O", 0.3284, 0.2429, 0.7897], ["Y", 0.0927, 0.7254, 0.6222], ["Al", 0.9124, 0.9008, 0.7574], ["O", 0.1287, 0.9688, 0.8814], ["O", 0.336, 0.9899, 0.5384], ["Al", 0.5908, 0.4498, 0.6094]]}, "definitions": "The barrier for holes is the channel's valence edge less the insulator's, and that for electrons is the insulator's conduction edge less the channel's. By our own rule, the glass's valence edge passes over one filled level for every 20 anions, which in oxides usually puts it 0.2 to 0.7 eV under the highest, and with nitrogen can put it further. Its conduction edge passes over up to as many empty levels that are spread over fewer than ten atoms.", "run_times": ["r²SCAN and HSE06 on the channel's crystal in our DFT code (8 atoms): 40 s on 16 vCPUs (AMD EPYC).", "melt, quench and vibrations of the glass with PET-MAD, 6 runs (105 atoms): 1,989 to 2,184 s each on 4 vCPUs (AMD EPYC).", "r²SCAN relaxation of the glass in our DFT code, 6 runs (105 atoms): 94 to 702 s each on 16 vCPUs (AMD EPYC, Intel Xeon).", "levels of the glass in our DFT code, once with HSE06 and twice with dielectric-dependent PBE0, 6 runs (105 atoms): 182 to 399 s each on 16 vCPUs (AMD EPYC, Intel Xeon).", "melt and quench of the insulator on the channel with PET-MAD, 10 runs (229 atoms): 606 to 3,458 s each on 16 vCPUs (AMD EPYC, Intel Xeon).", "r²SCAN relaxation of the stack in our DFT code, 10 runs (229 atoms): 136 to 400 s each on 16 vCPUs (AMD EPYC, Intel Xeon)."]}